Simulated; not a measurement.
{"formula": "Yb2Sn2O7", "space_group": "Fd-3m", "property": "magnetic ordering temperature, exchange couplings and magnons", "method": {"name": "r²SCAN fit to collinear orders' energies, with a classical Monte Carlo", "program": "The DFT code and UppASD 6.0.2", "known_error": "Our tests had too few crystals with such spins to give its error."}, "notes": ["These values belong to the calculated collinear order, which may well not be the real one, and another order would have others.", "The Curie–Weiss temperature is much rougher than an ordering temperature, and can have the wrong sign where couplings compete.", "With the same couplings, quantum spins S would have mean-field and Curie–Weiss temperatures (S + 1)/S times as large as these classical ones.", "The remaining notes are on the crystal's structure and ground state.", "r²SCAN binds trivalent Yb too weakly, by about 0.6 eV for each Yb atom beyond its usual error, and divalent YbCl₂ by 0.4, in our tests against measurement. It also puts Yb's filled 4f levels too high, which narrows the gap of a compound of divalent Yb or closes it.", "Beside the open 4f shell of trivalent Ce, Eu or Yb, the gap in r²SCAN usually opens at the 4f levels, and was 4 to 8 times too narrow in our tests on five oxides.", "With spin–orbit coupling a gap in r²SCAN is usually too narrow, so it needn't be nearer the real one than the gap without.", "r²SCAN can choose the wrong magnetic order, or give one to a crystal that really has none."], "caution": "Some of these results are doubtful; see the notes after them.", "structure": {"origin_choice": 2, "cell": {"a": 10.319}, "sites": [["Yb", "16c", 0, 0, 0], ["Sn", "16d", 0.5, 0.5, 0.5], ["O", "8a", 0.125, 0.125, 0.125], ["O", "48f", 0.4104, 0.125, 0.125]], "relaxed_in": "r²SCAN", "starting_structure": "a calculated one from the Materials Project"}, "values": {"curie_temperature_K": null}, "measured": ["The measured magnetic order is ferromagnetic, with moments slightly splayed about a fourfold axis, at 0.052 K, by neutron diffraction, on a powder (Yaouanc et al., Physical Review Letters, 2013).", "The measured Curie temperature is about 0.15 K, by specific heat, on a polycrystal (Yaouanc et al., Physical Review Letters, 2013).", "A real order can be non-collinear, or repeat over a longer distance than any of the few arrangements that are calculated."], "ground_state": {"method": "r²SCAN", "program": "dft", "energy_above_hull_meV_per_atom": 0, "magnetic_order": "ferromagnetic", "kind_of_order_is_decided_in_this_method": false}, "notes_on_the_results": {"notes": ["Because of the f moments of Yb, none of the figures below is given as a value.", "The couplings are from the energies of collinear orders, with the relaxed crystal held. 10 runs were made, in cells of up to 44 atoms, of which 2 are left out, for moments that changed their sizes or directions. The k-meshes have 32 to 64 points.", "They are fitted to E = −Σ J e·e over pairs of unit vectors, so a positive J favours parallel spins. There are 4 couplings, out to 7.3 Å, which take in those of longer bonds. The fit misses the energies by 0.00 meV per spin, where those energies span 0.84 meV per spin. The spins are Yb 1.0 μB, by the orders' net moments. Spin–orbit coupling is left out, and the functional describes the f moments of Yb badly, so what follows may be far from the truth. One of the orders lies 0.16 meV per spin below the calculated order.", "The chief couplings in meV, each with the first atom's number of such neighbours: Yb–Yb +0.15 (6 at 3.65 Å), +0.01 (12 at 6.32 Å), −0.17 (6 at 7.30 Å), +0.05 (6 at 7.30 Å).", "All of one atom's couplings add up to: Yb +0.27 meV.", "Cooled in UppASD, the model ends in a spiral or canted state, 0.38 meV per spin below this order. That gain is 73.6% of the cooled state's energy. In that state the Yb–Yb pairs at 3.65 Å that are parallel in this order have a mean cosine of +0.66, and the Yb–Yb pairs at 7.30 Å that are parallel in this order have a mean cosine of 0.00.", "In a classical Monte Carlo (UppASD) the cooled state orders at 2.1 K, against 4.0 K in mean field. That state isn't the collinear order that was calculated. The Curie–Weiss temperature is +1.1 K.", "The fit has strong couplings of opposite signs at about 7.3 Å. They may stand in for a longer bond that it lacks, in which case its ordering temperature and magnons may be far off.", "The remaining notes are on the crystal's structure and ground state.", "The magnetic order is undecided, since the lowest states are too close to rank with confidence.", "The gap depends on the order: in r²SCAN and on the same k-points, another state, with opposed spins and no net moment, has a gap that is 0.10 eV wider."]}, "run_times": {"this_property": ["r²SCAN single point, 3 runs (22 atoms, 4×4×4 k-mesh, spin-polarised): 59 s to 2.4 min each on 4 vCPUs (AMD EPYC), summing to 5.0 min.", "r²SCAN single point, 7 runs (44 atoms, spin-polarised): from 68 s (36 k-points) to 12 min (32 k-points) on 16 vCPUs (AMD EPYC), summing to 31 min.", "UppASD, classical Heisenberg Monte Carlo temperature scan with the model's ground state (4 spins and 60 couplings per cell, supercells of some thousands of spins): 34 s on 16 vCPUs (AMD EPYC).", "Together these used 8.8 vCPU-hours."]}}